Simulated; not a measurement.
{"formula": "C3H3F3NNaO3S", "space_group": "Pnma", "property": "relaxed structure and formation energy", "method": {"name": "r²SCAN+rVV10", "program": "dft", "known_error": "On molecular and organic crystals with hydrogen in our tests, none with a Hubbard U, it put 14 formation energies 0.1 eV per atom below their measured enthalpies, and made volumes 5% too small, on average. Its competing phases and elements may have used any of our builds. Put on one zero, their energies agreed within 0.13 meV per atom in nine of ten, but about one magnetic run in fifty ended in another state."}, "notes": ["The hull is built from a list of measured and predicted phases of these elements, in the same method. Most of those were relaxed by a learned potential and then loosely by DFT, which in a few left the potential's cell as it was.", "The formation energy leaves out zero-point energy, which matters with so much hydrogen.", "An organic compound can lie far above the hull and still keep, since its bonds change only over high barriers.", "The groups are judged by their atoms' distances, and leave out bonds to metals.", "A label such as C1 counts that element's sites, in the structure's order.", "Our list of phases has no other structure of this formula, so none was compared.", "The gap in r²SCAN+rVV10 is typically 20 to 30% too narrow, by our tests."], "values": {"formation_energy_eV_per_atom": -1.065, "energy_above_hull_meV_per_atom": 282, "cohesive_energy_eV_per_atom": 4.42, "band_gap_eV": 6.41, "gap_is_direct": false, "least_direct_gap_eV": 6.59, "density_g_per_cm3": 1.98, "volume_Å3_per_atom": 11.94, "magnetic_order": "none", "covalent_groups_of_non_metals_per_formula_unit": {"C2H3N": 1, "CF3O3S": 1}, "dimensions_of_bonding": 2, "is_polar": false, "nearest_neighbours_Å": {"C–H": 1.09, "C–N": 1.15, "C–F": 1.34, "O–S": 1.45, "Na–O": 2.32}, "neighbours": {"Na": "4 O (2 at 2.32 and 2 at 2.37 Å) and 2 N at 2.56 Å [NaO₄N₂ octahedron, angles 78 to 102°]", "C1": "1 N at 1.15 Å and 1 C at 1.44 Å (N–C–C 179°)", "C2": "3 H at 1.09 Å and 1 C at 1.44 Å", "C3": "3 F at 1.34 Å and 1 S at 1.85 Å", "O1": "1 S at 1.45 Å and 2 Na at 2.37 Å", "O2": "1 S at 1.45 Å and 1 Na at 2.32 Å", "N": "1 C at 1.15 Å and 2 Na at 2.56 Å", "H1 and H2": "1 C at 1.09 Å", "S": "3 O at 1.45 Å and 1 C at 1.85 Å", "F1 and F2": "1 C at 1.34 Å"}, "shortest_distances_of_other_pairs_Å": {"Na–Na": 3.75}, "lowest_mixture_of_other_formulas": [{"formula": "CO2", "space_group": "Pa-3", "share_of_atoms": 0.3, "formation_energy_eV_per_atom": -1.384, "structure_is_from": "the Materials Project"}, {"formula": "NaHF2", "space_group": "R-3m", "share_of_atoms": 0.222, "formation_energy_eV_per_atom": -2.411, "structure_is_from": "the Materials Project"}, {"formula": "NH4HF2", "space_group": "Pmna", "share_of_atoms": 0.178, "formation_energy_eV_per_atom": -1.183, "structure_is_from": "the Materials Project"}, {"formula": "C", "share_of_atoms": 0.1}, {"formula": "NaH3F4", "space_group": "R-3c", "share_of_atoms": 0.089, "formation_energy_eV_per_atom": -2.071, "structure_is_by_analogy": true}, {"formula": "S", "share_of_atoms": 0.067}, {"formula": "N2", "space_group": "P4_2/mnm", "share_of_atoms": 0.044, "formation_energy_eV_per_atom": -0.047, "structure_is_from": "the Materials Project"}], "energy_above_that_mixture_meV_per_atom": 282}, "measured": ["Measured at 173 K: a = 20.045 Å, b = 7.683 Å and c = 4.920 Å (Meffre et al., Acta Crystallographica E, 2006; COD 2211796). The relaxed volume is 5.4% smaller. In the measured cell, the relaxed fractional coordinates put every atom but H within 0.12 Å of its measured place, and every H within 0.30 Å. A measured place of H is often rough, above all where it was found with X-rays, which hardly see H and put it too near the atom that it is bonded to. One C atom's nearest N in the measured crystal lies at 1.13 Å, and in the relaxed one those two lie 1.15 Å apart. Either the calculation or the measurement may be at fault, since published coordinates are often much less sure than the cell.", "Measured: volume 12.63 Å³/atom (173 K, diffraction)."], "structure": {"cell": {"a": 19.853, "b": 7.503, "c": 4.81}, "sites": [["Na", "4a", 0, 0, 0], ["C", "4c", 0.1157, 0.25, 0.3592], ["C", "4c", 0.1674, 0.25, 0.5695], ["C", "4c", 0.3328, 0.25, 0.8653], ["O", "4c", 0.4606, 0.25, 0.7554], ["O", "8d", 0.0776, 0.5866, 0.6653], ["N", "4c", 0.0749, 0.25, 0.1881], ["H", "4c", 0.2166, 0.25, 0.4703], ["H", "8d", 0.1617, 0.1314, 0.6983], ["S", "4c", 0.4195, 0.25, 0.0056], ["F", "4c", 0.2873, 0.25, 0.0716], ["F", "8d", 0.1781, 0.6055, 0.2084]], "relaxed_in": "r²SCAN+rVV10", "before_relaxation": {"source": "a measured one from the Crystallography Open Database", "space_group": "Pnma", "cell": {"a": 20.045, "b": 7.683, "c": 4.92}, "sites": [["Na", "4a", 0, 0, 0], ["C", "4c", 0.1153, 0.25, 0.3536], ["C", "4c", 0.1642, 0.25, 0.5663], ["C", "4c", 0.3363, 0.25, 0.8787], ["O", "4c", 0.46, 0.25, 0.7555], ["O", "8d", 0.0743, 0.5918, 0.658], ["N", "4c", 0.0771, 0.25, 0.1844], ["H", "4c", 0.2058, 0.25, 0.5124], ["H", "8d", 0.1592, 0.1546, 0.6906], ["S", "4c", 0.4217, 0.25, 0.0033], ["F", "4c", 0.2928, 0.25, 0.0809], ["F", "8d", 0.1765, 0.6109, 0.2272]]}}, "notes_on_the_results": {"notes": ["DFT reaches this structure both by itself and after a learned potential has taken the relaxation's first steps. No distortion of lower symmetry was looked for, except any that an order of spins or orbitals brings, so the crystal may be unstable against one.", "Its volume ends 5% smaller than in the measured structure from which it began. The calculation leaves out thermal and zero-point expansion.", "Through its 4 O and 2 N, Na shares edges with 2 Na, and corners with 4 S. Through its 3 O, S shares corners with 4 Na. That count leaves out C and F.", "The strongest bonds, judged by their lengths, form layers, and the shortest contact between those is H–F at 2.38 Å. Between atoms other than H it is C–F at 3.32 Å.", "The formation energy is relative to bcc Na, graphite, O₂ molecules, N₂ molecules, H₂ molecules, orthorhombic S₈ and F₂ molecules.", "The relaxed crystal is itself among the listed phases, and the Materials Project or the COD lists a sample in its space group.", "No moments survive from a start with parallel spins.", "The band gap is indirect, from the zone-boundary point k = (0.5, 0, 0.5) to the zone-boundary point k = (0.5, 0, 0). The least direct gap lies at the zone-boundary point k = (0, 0, 0.5). Here k is in the reciprocal axes of the conventional cell."]}, "run_times": {"relaxation_and_ground_state": ["The learned potential PET-MAD, first guess at the structure, which DFT may not use (60 atoms): 18 s on 4 vCPUs (AMD EPYC).", "r²SCAN+rVV10 single point, 2 runs (60 atoms, 18 k-points, spin-polarised): 17 to 22 s each on 16 vCPUs (AMD EPYC).", "r²SCAN+rVV10 relaxation, 4 runs (60 atoms): from 14 s (12 k-points, 3 steps) to 44 s (18 k-points, 11 steps) on 16 vCPUs (AMD EPYC), summing to 1.7 min.", "r²SCAN+rVV10 single point with band energies, 3 runs (60 atoms, 18 k-points): from 16 s (bands at 10 k-points) to 37 s (bands at 39 k-points) on 16 vCPUs, summing to 86 s.", "Together these used 62 vCPU-minutes."]}}